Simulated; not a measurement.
{"formula": "Pt6Ge5", "space_group": "P2_1/m", "property": "electric field gradients and quadrupole couplings", "method": {"name": "r²SCAN", "program": "dft", "known_error": "These runs use's own PAW data, which differ from the ground state's."}, "notes": ["The gradients are for atoms at rest. Vzz is the tensor's principal value of largest size. A coupling is the size of eQVzz/h, for the isotope's tabulated quadrupole moment Q (Stone, IAEA, INDC(NDS)-0833, 2021). A site's number counts its element's sites in the structure's order.", "Spin–orbit coupling is left out, which can move the gradients at and beside Pt. In our tests it moved some heavy elements' by next to nothing, and Bi's in Bi₂Se₃ by over half."], "caution": "Some of these results are doubtful; see the notes after them.", "structure": {"cell": {"a": 6.311, "b": 3.662, "c": 15.807, "beta": 93.79}, "sites": [["Pt", "2e", 0.0078, 0.25, 0.2795], ["Pt", "2e", 0.1954, 0.25, 0.9985], ["Pt", "2e", 0.2816, 0.25, 0.8223], ["Pt", "2e", 0.3502, 0.25, 0.1751], ["Pt", "2e", 0.5264, 0.25, 0.5746], ["Pt", "2e", 0.8443, 0.25, 0.4461], ["Ge", "2e", 0.2214, 0.25, 0.431], ["Ge", "2e", 0.2305, 0.25, 0.6661], ["Ge", "2e", 0.5721, 0.25, 0.9342], ["Ge", "2e", 0.6923, 0.25, 0.7213], ["Ge", "2e", 0.9426, 0.25, 0.1178]], "relaxed_in": "r²SCAN", "starting_structure": "a guess, made by putting other elements into another crystal's structure, and relaxing or resizing it with learned potentials"}, "values": {"sites": {"Pt1": {"Vzz_1e21_V_per_m2": -13.0, "asymmetry": 0.97, "Vzz_axis": "towards a neighbouring Pt"}, "Pt2": {"Vzz_1e21_V_per_m2": -12.5, "asymmetry": 0.93, "Vzz_axis": "at 74° to its shortest bond (to Ge)"}, "Pt3": {"Vzz_1e21_V_per_m2": 8.31, "asymmetry": 0.25, "Vzz_axis": "along b"}, "Pt4": {"Vzz_1e21_V_per_m2": 7.41, "asymmetry": 0.65, "Vzz_axis": "along b"}, "Pt5": {"Vzz_1e21_V_per_m2": 5.91, "asymmetry": 0.92, "Vzz_axis": "along b"}, "Pt6": {"Vzz_1e21_V_per_m2": 12.0, "asymmetry": 0.84, "Vzz_axis": "along b"}, "Ge1": {"Vzz_1e21_V_per_m2": 9.65, "asymmetry": 0.96, "isotope": "73Ge", "quadrupole_coupling_size_MHz": 45.7, "highest_NQR_line_MHz": 7.02}, "Ge2": {"Vzz_1e21_V_per_m2": -11.7, "asymmetry": 0.57, "isotope": "73Ge", "quadrupole_coupling_size_MHz": 55.5, "highest_NQR_line_MHz": 9.0}, "Ge3": {"Vzz_1e21_V_per_m2": 6.63, "asymmetry": 0.75, "isotope": "73Ge", "quadrupole_coupling_size_MHz": 31.4, "highest_NQR_line_MHz": 4.99}, "Ge4": {"Vzz_1e21_V_per_m2": 8.64, "asymmetry": 0.25, "isotope": "73Ge", "quadrupole_coupling_size_MHz": 40.9, "highest_NQR_line_MHz": 6.79}, "Ge5": {"Vzz_1e21_V_per_m2": -8.39, "asymmetry": 0.26, "isotope": "73Ge", "quadrupole_coupling_size_MHz": 39.8, "highest_NQR_line_MHz": 6.59}}}, "ground_state": {"method": "r²SCAN", "program": "dft", "energy_above_hull_meV_per_atom": 5, "magnetic_order": "none"}, "notes_on_the_results": {"notes": ["By Löwdin's projections in the DFT code, Pt1's d orbitals hold 8.98 electrons, and dxy + dx²−y² − (dxz + dyz)/2 − dz² is +0.01, with z along the axis of Vzz; Pt2's d orbitals hold 8.95 electrons, and dxy + dx²−y² − (dxz + dyz)/2 − dz² is 0.00, with z along the axis of Vzz; Pt6's d orbitals hold 9.03 electrons, and dxy + dx²−y² − (dxz + dyz)/2 − dz² is −0.03, with z along the axis of Vzz. These counts move charge from anions to cations, so they compare only between sites with like neighbours, and to about 0.03 electron. A positive imbalance makes Vzz more positive, but uneven p orbitals, which aren't counted, often outweigh it.", "The gradient at Pt1, Pt2, Pt3, Pt4, Pt5 and Pt6 is what is left of large parts that cancel.", "At Ge1, Ge2, Ge3, Ge4 and Ge5, a coarser mesh of k-points may change the gradient by up to a quarter, or by 0.04 × 10²¹ V/m² where it is small.", "We haven't compared a gradient at Pt1, Pt2, Pt3, Pt4, Pt5 and Pt6 with measurement, so the known error doesn't cover it.", "Where the asymmetry is near 1, Vzz's sign and axis say little."]}, "run_times": {"this_property": ["r²SCAN single point with electric field gradients (22 atoms, 504 k-points): 92 s on 16 vCPUs (Intel Xeon).", "r²SCAN single point with electric field gradients on a coarser k-mesh as a check (22 atoms, 256 k-points): 36 s on 16 vCPUs (Intel Xeon).", "r²SCAN single point (22 atoms, 256 k-points): 41 s on 16 vCPUs (AMD EPYC).", "Together these used 45 vCPU-minutes."]}}